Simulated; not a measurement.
{"formula": "NaNO2", "space_group": "Imm2", "property": "the optical frequencies, with the atoms that move in each", "method": {"name": "lattice dynamics at Γ, starting from the crystal as relaxed in HSE06", "program": "our DFT code", "run_in": "HSE06", "as_run": ["Our DFT code calculated the vibrations at Γ by perturbation theory in HSE06, for the relaxed crystal."], "in_general": "The harmonic frequencies at the zone centre of the primitive cell are calculated in the ground state's own method and magnetic order, for a metal or an insulator. They leave out the longitudinal shift, anharmonicity and the rest of the zone, so they can't show that a crystal is stable. Against 15 or more crystals' measurements, r²SCAN's and HSE06's highest frequency was typically 2 or 3% off, more if soft. Our DFT code gives the force constants, or VASP the forces on displaced atoms, from which our own scripts take them. The scripts impose the crystal's symmetry and the acoustic sum rule, and find the modes."}, "notes": ["Our DFT code calculated the vibrations at Γ by perturbation theory in HSE06, for the relaxed crystal."], "values": {"lowest_optical_vibration_at_Γ_in_cm⁻¹": 123, "highest_vibration_at_Γ_without_the_longitudinal_shift_in_cm⁻¹": 1428}, "structure": {"cell": {"a": 3.595, "b": 5.401, "c": 5.567}, "sites": [["Na", "2a", 0, 0, 0], ["N", "2a", 0, 0, 0.4641], ["O", "4d", 0, 0.1939, 0.5845]], "relaxed_in": "HSE06", "starting_structure": "a measured one from the Crystallography Open Database"}, "notes_on_the_results": {"notes": ["Optical vibrations at Γ in cm⁻¹, each with the element that has the largest share of its kinetic energy: 123 (100% O), 143 (65% Na), 163 (50% O), 184 (67% O), 198 (67% Na), 259 (59% N), 860 (81% O), 1335 (64% N), 1428 (51% N). In a polar crystal these are the transverse frequencies.", "Each element's frequency in cm⁻¹, if one of its atoms moved in every primitive cell, all in step, with the other atoms held, as a root mean square over sites and directions: Na 144, N 890 and O 623. That leaves out the forces between an atom and its own copies, the nearest 3.6 Å away, so an atom that moved alone could be far faster. The root mean square of all the frequencies at Γ, with the three acoustic ones as zero, is 630 cm⁻¹."]}, "run_times": {"this_calculation": ["Our DFT code, HSE06 DFPT Γ-point phonons with their ground state (4 atoms, 192 k-points): 4.2 min on 16 vCPUs (AMD EPYC)."]}}